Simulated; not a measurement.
{"formula": "Fe2CoGaC", "space_group": "C2/m", "property": "altermagnetism and spin splitting", "method": {"name": "r²SCAN", "program": "dft", "known_error": "Its classing of a given order agreed with a second analysis for all 137 antiferromagnets in our tests, so it is as sure as the calculated order and structure."}, "notes": ["The remaining notes are on the crystal's structure and ground state.", "r²SCAN puts the magnetic metals Cr, Fe and Co too low in energy beside many of their compounds, so one that has been made can seem unstable, most of all where that element is among its competing phases.", "r²SCAN can give a metal moments that are too large, or that the real one lacks, and can choose the wrong order."], "caution": "The crystal's structure or ground state is in some doubt; see the notes after the results.", "values": {"is_altermagnet": false, "largest_spin_moment_within_a_sphere_μB": 2.26}, "structure": {"cell": {"a": 5.564, "b": 5.226, "c": 3.78, "beta": 91.55}, "sites": [["Fe", "4e", 0.25, 0.25, 0], ["Co", "2c", 0, 0, 0.5], ["Ga", "2d", 0, 0.5, 0.5], ["C", "2a", 0, 0, 0]], "relaxed_in": "r²SCAN", "starting_structure": "a calculated one from the Alexandria database"}, "ground_state": {"method": "r²SCAN", "program": "dft", "energy_above_hull_meV_per_atom": 202, "magnetic_order": "antiferromagnetic"}, "notes_on_the_results": {"notes": ["In the calculated order, spins are parallel out to 2.66 Å, and opposed in all of the Co–Fe pairs at 2.71 Å and in all of the Fe–Fe pairs at 2.78 Å. The real crystal's pattern can be another.", "It isn't an altermagnet, since a translation takes one spin's atoms to the other's, which makes the two spins' bands the same at every k-point. None of the orders that were searched is one.", "The remaining notes are on the crystal's structure and ground state.", "The crystal's relaxation began in space group P4/mmm with 5 atoms in the primitive cell, and didn't keep that symmetry.", "Against the structure on which the magnetic orders were first compared, the lowest one's relaxation strains the crystal by up to 4.3%."]}}